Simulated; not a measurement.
{"formula": "TmCuS2", "space_group": "Pnma", "property": "dielectric response", "method": {"name": "r²SCAN perturbation theory, at 0 K", "program": "our DFT code", "known_error": "In our tests against measurements, in r²SCAN, electronic permittivities over 5, in transition metals' compounds, were typically 16% too high (12 crystals), and static ones under 20 in those compounds were 13% off (10, mostly measured at room temperature), but no tested crystal had 4f in the core without being an oxide."}, "notes": ["Our six compounds of Cu had electronic permittivities 15 to 38% too high.", "The indices and the reflectance, at normal incidence, hold well below the gap and above the vibrations, and the polarisability is by Clausius and Mossotti's relation. A single permittivity is a mean over directions, and the single index and the reflectance follow from the mean electronic permittivity. The principal indices are listed lowest first, and the birefringence is their spread.", "Tensors have x along a and y in the plane of a and b, and a Born tensor is that of the atom at its site's listed position, with a row for each direction of the field. An element's sites are numbered in the structure's order.", "The listed frequencies are harmonic, at Γ and transverse, with each degenerate set given once. Stability away from Γ wasn't calculated.", "The remaining notes are on the crystal's structure and ground state.", "Tm is calculated as trivalent, with its 4f electrons held in the core, so their moment and levels are left out. Its PAW file is pslibrary's, regenerated with an added f projector that was set by agreement with VASP.", "Tm's empty 4f level may really lie below the conduction band, and narrow the gap.", "r²SCAN puts Cu's and Ag's filled d levels too high, so such a compound's gap is typically 0.6 to 1.1 eV too narrow, and can close."], "values": {"static_permittivity": 14.2, "electronic_permittivity": 7.08, "ionic_permittivity": 7.17, "refractive_index": 2.66, "principal_refractive_indices": [2.545, 2.713, 2.719], "birefringence": 0.173, "reflectance_below_the_gap": 0.206, "electronic_polarisability_Å3_per_formula_unit": 12.8, "static_permittivity_tensor": [[13.6, 0, 0], [0, 16.0, 0], [0, 0, 13.1]], "electronic_permittivity_tensor": [[6.48, 0, 0], [0, 7.36, 0], [0, 0, 7.39]], "born_charges_e": [{"site": "Tm", "mean": 4.1, "tensor": [[3.99, 0, -0.27], [0, 4.38, 0], [-0.35, 0, 3.92]]}, {"site": "Cu", "mean": 0.62, "tensor": [[0.56, 0, 0.02], [0, 0.75, 0], [0.01, 0, 0.55]]}, {"site": "S1", "mean": -2.41, "tensor": [[-2.54, 0, 1.05], [0, -2.44, 0], [0.98, 0, -2.24]]}, {"site": "S2", "mean": -2.31, "tensor": [[-2.01, 0, 0.27], [0, -2.69, 0], [0.08, 0, -2.23]]}], "infrared_active_frequencies_cm-1": [66, 68, 76, 90, 100, 124, 147, 194, 209, 221, 243, 243, 246, 257, 274, 332, 352], "permittivity_that_each_adds": [0.04, 0.03, 0.18, 0.62, 0.14, 0.09, 0.12, 2.75, 1.26, 1.08, 0.11, 0.1, 0.11, 0.06, 0.18, 0.12, 0.17], "other_optical_frequencies_cm-1": [37, 54, 62, 68, 69, 78, 79, 86, 86, 87, 92, 106, 129, 138, 200, 216, 233, 233, 239, 240, 243, 243, 247, 248, 321, 322, 329, 372], "highest_polar_longitudinal_frequency_cm-1": 373}, "structure": {"cell": {"a": 13.21, "b": 3.896, "c": 6.201}, "sites": [["Tm", "4c", 0.1342, 0.25, 0.0001], ["Cu", "4c", 0.455, 0.25, 0.8798], ["S", "4c", 0.2948, 0.25, 0.7391], ["S", "4c", 0.4602, 0.25, 0.2575]], "relaxed_in": "r²SCAN", "starting_structure": "a calculated one from the Materials Project"}, "ground_state": {"method": "r²SCAN", "program": "our DFT code", "energy_above_hull_meV_per_atom": 0, "magnetic_order_without_4f_moments": "none"}, "notes_on_the_results": {"notes": ["Of the 7.17 that the ions add to the mean permittivity, 2.75 comes from the vibration at 194 cm⁻¹ (kinetic energy 80% S and 17% Tm), 1.26 from that at 209 cm⁻¹ (77% S and 15% Cu) and 1.08 from that at 221 cm⁻¹ (72% S, 17% Cu and 10% Tm). The lowest vibration that adds 0.1 or more is at 76 cm⁻¹ (81% Cu and 17% S), and adds 0.18. The polar vibrations' mean frequency, weighted by what each adds and taken over inverse squares, is 163 cm⁻¹. That leaves out those under 76 cm⁻¹, which together add only 0.07.", "The lowest optical vibration's kinetic energy is 52% Tm, 31% Cu and 16% S, and the highest one's 92% S.", "The structure's symmetry forbids piezoelectricity.", "The remaining notes are on the crystal's structure and ground state.", "The crystal's relaxation began in space group P2_12_12_1 with 16 atoms in the primitive cell, and ended within 0.03 Å of the higher symmetry of space group Pnma."]}, "run_times": {"this_property": ["Our DFT code, r²SCAN DFPT Γ-point phonons, permittivity and Born charges with their ground state (16 atoms, 48 k-points, 384-point k-mesh for the field's response in a reduced basis): 9.7 min on 16 vCPUs (AMD EPYC)."]}}